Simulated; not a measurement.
{"formula": "LaScAu4In2", "space_group": "R-3m", "property": "plasma frequency and Fermi velocity", "method": {"name": "r²SCAN", "program": "The DFT code and BoltzTraP2 26.3.1", "known_error": "In our tests on 28 metals, its plasma frequencies missed the measured ones by 13% in the median and were mostly too high, most of all in the magnets Fe and FeSn, at 1.7 and 2.6 times the measured."}, "notes": ["BoltzTraP2 interpolated the bands from 2480 irreducible k-points. The sums over the Fermi surface are at 300 K, without spin–orbit coupling. The plasma frequency is Drude's, unscreened. All electrons are taken to have one mean free path λ, which isn't calculated. Correlations that make electrons heavier are left out."], "values": {"plasma_frequency_eV": 4.56, "rms_fermi_velocity_1e5_m_per_s": 5.98, "resistivity_times_mean_free_path_1e-16_ohm_m2": 15.3, "lowest_plasma_frequency_eV": 4.39, "highest_plasma_frequency_eV": 4.64, "resistivity_times_mean_free_path_along_best_axis_1e-16_ohm_m2": 15.1, "resistivity_times_mean_free_path_along_worst_axis_1e-16_ohm_m2": 15.8}, "structure": {"cell": {"a": 4.81, "c": 25.669}, "sites": [["La", "3a", 0, 0, 0], ["Sc", "3b", 0, 0, 0.5], ["Au", "6c", 0, 0, 0.1343], ["Au", "6c", 0, 0, 0.3912], ["In", "6c", 0, 0, 0.2463]], "relaxed_in": "r²SCAN", "starting_structure": "a calculated one from the Alexandria database"}, "ground_state": {"method": "r²SCAN", "program": "dft", "energy_above_hull_meV_per_atom": 36, "magnetic_order": "none"}, "notes_on_the_results": {"notes": ["The plasma frequency is 4.64 eV in the ab plane and 4.39 along c, with a root mean square of 4.56. On their own k-mesh, these sums have 0.48 states per eV and atom at the Fermi level.", "The resistivity times λ is 15.1 × 10⁻¹⁶ Ω m² in the ab plane and 15.8 along c, with a harmonic mean of 15.3."]}, "run_times": {"this_property": ["r²SCAN single point with band energies (8 atoms, 256 k-points, bands at 58 k-points): 18 s on 4 vCPUs (AMD EPYC).", "r²SCAN single point with band energies, 9 runs (8 atoms, 256 k-points): from 10 s (bands at 144 k-points) to 26 s (bands at 1,240 k-points) on 16 vCPUs, summing to 2.8 min.", "BoltzTraP2, band interpolation and Boltzmann transport, 5 runs (8 atoms, 6 bands): from 5 s (58 irreducible k-points) to 64 s (2,480 irreducible k-points) on 4 vCPUs (AMD EPYC), summing to 1.7 min.", "Together these used 52 vCPU-minutes."]}}